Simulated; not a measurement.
{"formula": "P2Te2O9", "space_group": "Cc", "property": "point defect", "of": {"defect": "O vacancy", "site": ["O", "4a", 0.0736, 0.0934, 0.1651]}, "method": {"name": "HSE06 supercell at one k-point, with the atoms held where r²SCAN left them after a search in PBEsol, and corrected for its size", "program": "VASP 6.6.1, with our DFT code for the band gap and the permittivities, and pydefect 0.10.1 for the correction", "known_error": "Seven anion vacancies' levels were 0.5 eV from measured ones on average."}, "notes": ["Only the nearest neighbours are listed, so longer bonds may be left out.", "The remaining notes are on the crystal's structure and ground state.", "The gap in r²SCAN is typically 20 to 30% too narrow, by our tests.", "With spin–orbit coupling a gap in r²SCAN is usually too narrow, so it needn't be nearer the real one than the gap without."], "caution": "Some of these results are doubtful; see the notes after them.", "values": {"host_band_gap_eV": 5.07, "stable_charges": [2, 0, -2], "further_charges_may_be_stable": true, "transition_levels": [{"charges": "+2/0", "above_valence_band_eV": 2.92, "below_conduction_band_eV": 2.15}, {"charges": "0/-2", "above_valence_band_eV": 4.04, "below_conduction_band_eV": 1.03}]}, "structure": {"cell": {"a": 5.373, "b": 13.675, "c": 9.606, "beta": 103.4}, "sites": [["P", "4a", 0, 0.0971, 0], ["P", "4a", 0.0588, 0.1832, 0.5913], ["Te", "4a", 0.0252, 0.4697, 0.0574], ["Te", "4a", 0.256, 0.2104, 0.2947], ["O", "4a", 0.0051, 0.2039, 0.9519], ["O", "4a", 0.0103, 0.1909, 0.4268], ["O", "4a", 0.0411, 0.2831, 0.6618], ["O", "4a", 0.0736, 0.0934, 0.1651], ["O", "4a", 0.1932, 0.0352, 0.9415], ["O", "4a", 0.2297, 0.4455, 0.4416], ["O", "4a", 0.3296, 0.1407, 0.6469], ["O", "4a", 0.3566, 0.3842, 0.1314], ["O", "4a", 0.4754, 0.1082, 0.3872]], "relaxed_in": "r²SCAN", "starting_structure": "a measured one from the Crystallography Open Database"}, "ground_state": {"method": "r²SCAN", "program": "our DFT code", "energy_above_hull_meV_per_atom": 0, "magnetic_order": "none"}, "notes_on_the_results": {"notes": ["Charges from +2 to −2 were calculated, in a supercell of 78 atoms whose images lie 10.6 Å apart. There, at one mean-value k-point, away from Γ, VASP relaxed twelve defect structures with PBEsol, and then, with r²SCAN, the best at each charge that the defect held. A relaxation stops, often at its first step in the second functional, once it is predicted to gain under 4 meV more in the first or 8 meV in the second, and that gain is counted. One that runs out of steps may have up to 50 meV left. The size correction (after Kumagai and Oba) uses a static permittivity of 12.9 to 19.0 by axis. Of three sites it is on the one that is lowest at a charge of +2, by 0.33 and 0.67 eV in PBEsol. Its other charges were started only there, and on another site its levels may differ. Of the nine sites that O has, only three were calculated.", "VASP then ran HSE06 on five of the defect's structures and on the perfect cell, with the atoms held. Those are the states that were stable in r²SCAN or might become so, and the hybrid hasn't tested any other charge. The valence-band top is the perfect cell's highest level, moved by r²SCAN's step from its k-point to the true top, and the gap of 5.1 eV is HSE06's by our DFT code. These values leave out spin–orbit coupling, which narrows the ground state's gap by 0.14 eV.", "As the Fermi level rises through the gap, the defect's charge goes from +2 to 0, then −2. (+2/0) lies 2.92 eV above the valence-band top and 2.15 eV below the conduction-band bottom. It takes more than one electron at once (negative U), and there the charge +1 lies 0.46 eV higher. (0/−2) lies 4.04 eV above the valence-band top and 1.03 eV below the conduction-band bottom. It takes more than one electron at once, but there the charge −1 lies 0.00 eV higher, so near that a negative U isn't shown.", "Counting from the valence-band top, the study from r²SCAN's energies, in the same gap, has (+2/0) at 2.78 eV; (0/−1) at 3.97 eV; (−1/−2) at 4.03 eV.", "At a charge of +2, one P atom nearby moves 1.2 Å away from the site, and then has 4 O at 1.49 to 1.65 Å. At a charge of 0, its nearest P (at first 1.54 Å away) moves about 0.2 Å inwards. At a charge of −2, its nearest P (at first 1.54 Å away) moves about 0.1 Å inwards.", "In the study in r²SCAN, the last electron at a charge of −2 is bound hardly more deeply, if at all, than one that traps itself in the perfect crystal, which gains 1.18 eV with its self-interaction avoided. So it may belong or pass to the host, and that charge may not be stable. HSE06 often makes so wide a gap too narrow, by a few tenths of an eV or, in the widest, by over 2 eV, so levels may lie further from one edge or both than is given, and one just inside the true gap may be missed."]}, "run_times": {"this_property": ["Our DFT code, r²SCAN single point (26 atoms, 30 k-points): 17 s on 4 vCPUs (AMD EPYC).", "Our DFT code, HSE06 single point with band energies (26 atoms, 20 k-points, bands at 2 k-points): 90 s on 16 vCPUs (AMD EPYC).", "Our DFT code, r²SCAN single point with band energies (26 atoms, 75 k-points, bands at 4 k-points): 15 s on 16 vCPUs (AMD EPYC).", "Our DFT code, r²SCAN DFPT Γ-point phonons, permittivity and Born charges with their ground state (26 atoms, 30 k-points, further k-points of its own for the field's response): 74 s on 16 vCPUs (AMD EPYC).", "pydefect, finite-size charge corrections, 18 runs: 1 to 3 s each on 4 vCPUs, summing to 34 s.", "Its runs, timed or not, include those on the perfect crystal, and the semilocal search for the defect's structures."]}}